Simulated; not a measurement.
{"formula": "AgCoInF6", "space_group": "P-31c", "property": "electric field gradients and quadrupole couplings", "method": {"name": "r²SCAN+U (U = 2.3 eV on Co)", "program": "dft", "known_error": "In our tests on 74 crystals, none a known magnet or with a U, 83 quadrupole couplings lay typically 10% from the measured ones, but small ones can be far off, and in four salts with nearly degenerate d orbitals Fe's Mössbauer splittings were mostly 1.6 to 3 times too large."}, "notes": ["The gradients are for atoms at rest. Vzz is the tensor's principal value of largest size. A coupling is the size of eQVzz/h, for the isotope's tabulated quadrupole moment Q (Stone, IAEA, INDC(NDS)-0833, 2021).", "Spin–orbit coupling is left out, which can move the gradients at and beside In. In our tests it moved some heavy elements' by next to nothing, and Bi's in Bi₂Se₃ by over half.", "The gradients are those of the magnetic state, whose order, uneven filling of the orbitals or slight distortion can give a site a gradient or an asymmetry that the structure's symmetry forbids. Where it makes a site's atoms differ, the largest is given. An NQR line leaves out the hyperfine field of that order, which would split it.", "The remaining notes are on the crystal's structure and ground state.", "In our tests on five chlorides and bromides, the gap in r²SCAN with a U was up to 1.5 eV too narrow. We have tested no fluoride, whose gap may be several eV too narrow.", "r²SCAN+U can choose the wrong magnetic order, or give one to a crystal that really has none."], "caution": "The crystal's structure or ground state is in some doubt; see the notes after the results.", "values": {"sites": {"Ag": {"Vzz_1e21_V_per_m2": 0.135, "asymmetry": 0.0}, "Co": {"Vzz_1e21_V_per_m2": 9.57, "asymmetry": 0.0, "isotope": "59Co", "quadrupole_coupling_size_MHz": 97.2, "highest_NQR_line_MHz": 20.8}, "In": {"Vzz_1e21_V_per_m2": 6.32, "asymmetry": 0.0, "Vzz_axis": "along c", "isotope": "115In", "quadrupole_coupling_size_MHz": 118, "highest_NQR_line_MHz": 19.7}, "F": {"Vzz_1e21_V_per_m2": -7.39, "asymmetry": 0.6}}}, "structure": {"cell": {"a": 5.545, "c": 9.928}, "sites": [["Ag", "2b", 0, 0, 0], ["Co", "2c", "1/3", "2/3", 0.25], ["In", "2d", "2/3", "1/3", 0.25], ["F", "12i", 0.0051, 0.3668, 0.1417]], "relaxed_in": "r²SCAN+U (U = 2.3 eV on Co)", "starting_structure": "a calculated one from the Alexandria database"}, "ground_state": {"method": "r²SCAN+U", "program": "dft", "energy_above_hull_meV_per_atom": 43, "magnetic_order": "ferromagnetic", "kind_of_order_is_decided_in_this_method": false}, "notes_on_the_results": {"notes": ["By Löwdin's projections, In's p orbital along the axis of Vzz holds 0.30 electrons, and the two across it 0.34 each on average. These counts move charge from anions to cations, so they compare only between sites with like neighbours, and to about 0.03 electron. In our tests an imbalance of under 0.2 electron followed the gradient poorly.", "The remaining notes are on the crystal's structure and ground state.", "The magnetic order is undecided, since the lowest states are too close to rank with confidence.", "The electrons with a U may settle in several states, and this is the lowest that a search found in this cell."]}, "run_times": {"this_property": ["r²SCAN+U single point with electric field gradients (18 atoms, 196 k-points, spin-polarised): 17 s on 16 vCPUs (AMD EPYC).", "r²SCAN+U single point (18 atoms, 196 k-points, spin-polarised): 23 s on 16 vCPUs (AMD EPYC).", "Together these used 11 vCPU-minutes."]}}